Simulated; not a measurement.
{"formula": "Cu3Fe2(SeO3)6", "space_group": "P2_1/c", "property": "refractive index and optical absorption", "method": {"name": "r²SCAN+U by independent particles, moved to HSE06's gap, without excitons, local fields, phonons or spin–orbit coupling", "program": "dft", "known_error": "We have no test on magnets, and in our tests on 54 other crystals with direct gaps over 1.2 eV, it missed the refractive index measured below the gap by 3% on average."}, "notes": ["The onsets share the error of HSE06's gap. In our tests on 44 magnetic insulators of 3d metals, HSE06 missed the measured gap, mostly an edge of absorption, by 0.7 eV on average, and was usually too wide.", "Coordinates of k are in the reciprocal axes of the conventional cell.", "The remaining notes are on the crystal's structure and ground state.", "r²SCAN+U can choose the wrong magnetic order, or give one to a crystal that really has none."], "caution": "Some of these results are doubtful; see the notes after them.", "values": {"refractive_index_at_long_wavelengths": 1.95, "electronic_permittivity": 3.81, "refractive_index_at_589_nm": 2.01, "refractive_index_at_589_nm_by_polarisation": {"at 44° from c": 1.97, "along b": 2.0, "at 38° from a": 2.07}, "birefringence_at_long_wavelengths": 0.092, "birefringence_at_589_nm": 0.098, "abbe_number": 20, "onset_of_direct_absorption_at_1_per_μm_eV": 3.42, "onset_above_band_gap_eV": 0.01, "onset_of_direct_absorption_at_10_per_μm_eV": 3.48, "direct_absorption_at_589_nm_per_μm": 0, "efficiency_of_an_ideal_solar_cell_0.5_μm_thick_by_direct_absorption_percent": 1.5}, "structure": {"cell": {"a": 12.459, "b": 8.23, "c": 7.653, "beta": 96}, "sites": [["Cu", "2a", 0, 0, 0], ["Cu", "4e", 0.1195, 0.1279, 0.3637], ["Fe", "4e", 0.3239, 0.5065, 0.1314], ["Se", "4e", 0.1048, 0.6894, 0.1869], ["Se", "4e", 0.284, 0.0978, 0.0525], ["Se", "4e", 0.4562, 0.6993, 0.8586], ["O", "4e", -0.0029, 0.7321, 0.5452], ["O", "4e", 0.0165, 0.5389, 0.2477], ["O", "4e", 0.1773, 0.0341, 0.1553], ["O", "4e", 0.1719, 0.5942, 0.0367], ["O", "4e", 0.2473, 0.0131, 0.8541], ["O", "4e", 0.2475, 0.1997, 0.5076], ["O", "4e", 0.3689, 0.7342, 0.1872], ["O", "4e", 0.3886, 0.5281, 0.9091], ["O", "4e", 0.4449, 0.1145, 0.7533]], "relaxed_in": "r²SCAN+U (U = 2.5 eV on Fe)", "starting_structure": "a measured one from the Crystallography Open Database"}, "ground_state": {"method": "r²SCAN+U", "program": "dft", "energy_above_hull_meV_per_atom": 0, "magnetic_order": "antiferromagnetic"}, "notes_on_the_results": {"notes": ["Every transition is moved up by 2.10 eV, which makes the least direct gap 3.42 eV, as in HSE06. That is also its band gap, to within 0.02 eV.", "The transition across r²SCAN+U's least direct gap, at the zone-boundary point k = (0, 0.5, 0.5), is weak: its Kane energy 2|p|²/m is 0.02 eV, as a mean over polarisations. The first transition at that point whose mean Kane energy is 1 eV or more lies 3.01 eV higher. But absorption is strong just above that gap, so the transition across the least direct gap doesn't describe the edge.", "Some polarisation reaches 1 per μm at 3.42 eV, and at 3.62 eV all of them do, a spread of 0.20 eV. The first polarisation lies at 40° from c and the last at 12° from a, 68° apart. In between, the strongest absorption falls back to 0.77 per μm, at 3.57 eV.", "Up to 10 eV, the mean ε₂, smoothed by 0.1 eV, has peaks of 1.7 at 4.0 eV and 3.9 at 8.9 eV.", "The shift exceeds the gap that it corrects, so the strength of the absorption near the edge is uncertain. Where that absorption is strong, the index is uncertain too, even at long wavelengths. In a magnet one shift for all transitions is crude, and those within an ion's own shell, which colour many such crystals, are missing.", "The remaining notes are on the crystal's structure and ground state.", "The crystal has moments on Cu, which has no U, and in our tests on such compounds the gap in r²SCAN+U was typically a third of HSE06's."]}, "run_times": {"this_property": ["HSE06 single point with band energies (58 atoms, 6 k-points, bands at 6 k-points, spin-polarised): 1.7 min on 32 vCPUs (Intel Xeon).", "r²SCAN+U single point with independent-particle optics (58 atoms, 60 k-points, 481 bands, k·p interpolation between the k-points, spin-polarised): 7.4 min on 16 vCPUs (AMD EPYC).", "r²SCAN+U single point with independent-particle optics (58 atoms, 60 k-points, 1 k-point for the optics, 93 empty bands, spin-polarised): 7.2 min on 16 vCPUs (AMD EPYC).", "Together these used 4.8 vCPU-hours."]}}